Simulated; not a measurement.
{"formula": "Cs2YbFe(CN)6", "space_group": "Fm-3m", "property": "electric field gradients and quadrupole couplings", "method": {"name": "r²SCAN", "program": "dft", "known_error": "In our tests on 74 crystals, 83 quadrupole couplings of various elements lay typically 10% from the measured ones, and within 25% four times in five, though small ones can be far off."}, "notes": ["The gradients are for atoms at rest. Vzz is the tensor's principal value of largest size. A coupling is the size of eQVzz/h, for the isotope's tabulated quadrupole moment Q (Stone, IAEA, INDC(NDS)-0833, 2021).", "Spin–orbit coupling is left out, which can move the gradients at and beside Yb. In our tests it moved some heavy elements' by next to nothing, and Bi's in Bi₂Se₃ by over half.", "The remaining notes are on the crystal's structure and ground state.", "r²SCAN binds trivalent Yb too weakly, by about 0.6 eV for each Yb atom beyond its usual error, and divalent YbCl₂ by 0.4, in our tests against measurement.", "r²SCAN puts ytterbium's filled 4f states too high, so the real gap may be much wider than r²SCAN's.", "With spin–orbit coupling a gap in r²SCAN is usually too narrow, so it needn't be nearer the real one than the gap without."], "values": {"sites": {"Cs": {"Vzz_1e21_V_per_m2": 0.0}, "Yb": {"Vzz_1e21_V_per_m2": 0.0}, "Fe": {"Vzz_1e21_V_per_m2": 0.0}, "C": {"Vzz_1e21_V_per_m2": -6.33, "asymmetry": 0.0}, "N": {"Vzz_1e21_V_per_m2": -6.01, "asymmetry": 0.0, "Vzz_axis": "along ⟨100⟩ (towards a neighbouring C)", "isotope": "14N", "quadrupole_coupling_size_MHz": 2.97, "highest_NQR_line_MHz": 2.23}}}, "structure": {"cell": {"a": 10.825}, "sites": [["Cs", "8c", 0.25, 0.25, 0.25], ["Yb", "4a", 0, 0, 0], ["Fe", "4b", 0.5, 0.5, 0.5], ["C", "24e", 0.327, 0, 0], ["N", "24e", 0.2188, 0, 0]], "relaxed_in": "r²SCAN", "starting_structure": "a calculated one from the Open Quantum Materials Database"}, "ground_state": {"method": "r²SCAN", "program": "dft", "energy_above_hull_meV_per_atom": 0, "magnetic_order": "none"}, "notes_on_the_results": {"notes": ["Among the atoms of N, Vzz lies along 3 different directions.", "By Löwdin's projections, N's p orbital along the axis of Vzz holds 1.44 electrons, and the two across it 1.23 each on average. These counts move charge from anions to cations, so they compare only between sites with like neighbours, and to about 0.03 electron. In our tests such counts followed large changes of a gradient, but not always those of about 10%."]}, "run_times": {"this_property": ["r²SCAN single point with electric field gradients (16 atoms, 5×5×5 k-mesh): 19 s on 4 vCPUs (Intel Xeon).", "r²SCAN single point (16 atoms, 5×5×5 k-mesh): 25 s on 4 vCPUs (Intel Xeon).", "Together these used 2.9 vCPU-minutes."]}}